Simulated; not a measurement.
{"formula": "La5AgPb3", "space_group": "P6_3/mcm", "property": "magnetic ordering temperature, exchange couplings and magnons", "method": {"name": "r²SCAN linear response, with a classical Monte Carlo", "program": "The DFT code and UppASD 6.0.2"}, "notes": ["The spins are turned slightly, with all the electrons free to relax, and the energy is mapped on E = −Σ J e·e over pairs of unit vectors, so a positive J favours parallel spins.", "The Curie–Weiss temperature is much rougher than an ordering temperature, and can have the wrong sign where couplings compete.", "A coupling's neighbours are the number of such pairs that an atom of its first site has, on average.", "An element's sites are numbered as they come in the structure.", "The values leave out spin–orbit coupling.", "The remaining notes are on the crystal's structure and ground state.", "r²SCAN can give a metal moments that are too large, or that the real one lacks, and can choose the wrong order."], "caution": "Some of these results are doubtful; see the notes after them.", "values": {"curie_temperature_K": 262, "mean_field_temperature_K": 497, "curie_weiss_temperature_K": 497, "model_keeps_the_order": true, "magnon_bandwidth_meV": 551, "spin_wave_stiffness_meV_Å2": 628, "exchange_stiffness_pJ_per_m": 1.7, "mean_spins_with_what_they_induce_μB": {"La1": 1.0}, "chief_couplings": [{"pair": "La1–La1", "distance_Å": 3.49, "neighbours": 2, "J_meV": 47.8}, {"pair": "La1–La1", "distance_Å": 5.69, "neighbours": 3, "J_meV": 14.7}, {"pair": "La1–La1", "distance_Å": 6.67, "neighbours": 6, "J_meV": -1.7}, {"pair": "La1–La1", "distance_Å": 9.0, "neighbours": 6, "J_meV": -2.0}, {"pair": "La1–La1", "distance_Å": 10.46, "neighbours": 2, "J_meV": 2.7}, {"pair": "La1–La1", "distance_Å": 10.46, "neighbours": 12, "J_meV": 0.4}]}, "structure": {"cell": {"a": 9.856, "c": 6.973}, "sites": [["La", "4d", "1/3", "2/3", 0], ["La", "6g", 0.2739, 0, 0.25], ["Ag", "2b", 0, 0, 0], ["Pb", "6g", 0.6232, 0, 0.25]], "relaxed_in": "r²SCAN", "starting_structure": "a calculated one from the Materials Project"}, "ground_state": {"method": "r²SCAN", "program": "dft", "energy_above_hull_meV_per_atom": 19, "magnetic_order": "ferromagnetic"}, "notes_on_the_results": {"notes": ["No d or f shell in it has a moment of over 0.25 μB, so the model takes the atoms with the largest moments for its spins. Such moments needn't act as rigid spins, so its temperatures may be far off.", "In this calculation it is a metal. The moment on La2 (0.24 μB) counts as induced, and not as a spin. Induced moments are by Hirshfeld's partitioning.", "All of one atom's couplings add up to: La1 +129 meV. The model fades them out between 12 and 24 Å, and each sum is of the faded ones, though the chief couplings are given whole.", "In the model this order is stable against every small turn, so no spiral, canting or other order lies lower.", "Moments this small change their size as they turn, which the model leaves out, so the temperatures may be wrong by a factor of two or more.", "The magnons are from linear spin-wave theory without anisotropy. Their stiffness is the geometric mean of three principal values that run from 500 to 970 meV Å². The higher magnons would be broadened by the electrons' spin flips. The model holds these small moments at a fixed size, so its magnons may be far off.", "The response is on a k-mesh of 175 points, with a smearing of 0.1 eV.", "A metal's distant couplings converge slowly. In our test on 142 metals of up to 16 atoms, by the force theorem, a k-mesh 1.5 times as fine, with the couplings faded out by 36 Å, changed the mean-field temperature by a median 1%. It changed those stiffnesses and magnon speeds that we would give as values by a median 3%, and one in ten by over 14%, and it reversed the order's stability against small turns in 9 of the metals."]}, "run_times": {"this_property": ["r²SCAN single point (18 atoms, 36 k-points, spin-polarised, light settings): 28 s on 4 vCPUs (AMD EPYC).", "r²SCAN single point with exchange couplings (18 atoms, 175 k-points, spin-polarised): 8.3 min on 16 vCPUs (Intel Xeon).", "UppASD, classical Heisenberg Monte Carlo temperature scan with the model's ground state and spin waves (4 spins and 774 couplings per cell, supercells of some thousands of spins): 6.3 min on 2 vCPUs (AMD EPYC).", "Together these used 2.4 vCPU-hours."]}}